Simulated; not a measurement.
{"title": "Selective deposition: a molecule's loss from a full layer of Si(nPr)(OMe)₃ [trimethoxy(propyl)silane] on amorphous Ta₂O₅ with 4.7 OH per nm², by H₂ [hydrogen]", "notation": "A star marks what is bound to the surface. Where an atom or a bond is called the face's, it may be the layer's.", "scope": "Only a few sorts of loss were searched, and “the by-product” is whatever leaves the layer. No other isomer of what leaves was searched.", "series": [{"series": "Selective deposition: a molecule's loss from a layer of Si(nPr)(OMe)₃ [trimethoxy(propyl)silane] on each surface, by H₂ [hydrogen]", "what_changes": "the surface"}, {"series": "Selective deposition: a molecule's loss from a layer of each inhibitor on amorphous Ta₂O₅ with 4.7 OH per nm², by H₂ [hydrogen]", "what_changes": "the inhibitor"}, {"series": "Selective deposition: a molecule's loss from a layer of Si(nPr)(OMe)₃ [trimethoxy(propyl)silane] on amorphous Ta₂O₅ with 4.7 OH per nm², by each co-reactant", "what_changes": "the co-reactant"}], "method": {"slab": "The slab was cut from a glass that the learned potential PET-MAD-S 1.6 quenched from the melt, and that r²SCAN+rVV10 relaxed to zero stress. Its lower part is held, and carries three split water molecules. That potential placed the water, and annealed the slab, and r²SCAN+rVV10 then chose among several forms. It carries a layer of SiC₅H₁₃O₂ from Si(nPr)(OMe)₃, held by Si–O bonds, in place of some of the face's H (Si(nPr)(OMe)₃ + H* → SiC₅H₁₃O₂* + CH₄O), with 2 in the cell, or 1.6 per nm². Learned potentials proposed that packing, and it's full by our own criterion. For each sort of loss up to three molecules were tried, from the half that the potential finds better held (or the nearest pairs, for a disulfide), and the easiest is given. A weaker one may go sooner, and the last ones later. For this record DFT relaxed all but the 49 held atoms of the slab's 142 (Ta₂₄Si₂C₁₀H₃₆O₇₀), in a periodic cell of 11.13 by 11.42 Å at 92° (1.27 nm²) that is 32.5 Å high.", "dft": "Plane-wave PAW DFT, with a cutoff of 540 eV (around which the plane waves fade out), the Γ point alone, Gaussian smearing of 0.01 eV and a dipole correction. Each gas is one molecule in a box, at the same cutoff. Structures were converged on r²SCAN+rVV10's own forces, to 0.03 eV/Å unless a doubt says otherwise, by our optimiser, in which a learned potential only chooses the next point. Each energy is then a single point with a search for lower electronic states, magnetic ones included. The values in HSE06-D3(BJ), optB88-vdW, rev-vdW-DF2 and ωB97M-V are such single points on r²SCAN+rVV10's structures, and not those methods' own minima or saddles.", "search_for_poses": "The bound state is the lowest unreacted one that the searches for reactions met, so only places near the reacting sites were tried.", "search_for_reactions": "The sorts of reaction were chosen by rule, from the molecule's groups and the face's sites. Each was searched with the potential PET-MAD (PET-MAD-S 1.6, learned from r²SCAN without spin), with D3(BJ) added, from many docked starts at a few sites of each kind, by climbing from half-made bonds and by driving them. DFT followed the likeliest paths of the likeliest sorts, going by their tops and by how firmly their products are held. A product is its own path's, and a lower one may lie at another site. A saddle has a negative curvature in DFT, and was followed down on both sides. No barrier was searched for between the gas, the bound state and a path's own start. A lower path, or another reaction altogether, may exist.", "warnings": "The optimiser's points go through the program's interface for dynamics, which can warn of a trajectory's energy whenever the search jumps to an unrelated structure. A real change of electronic state at a given structure shows against its single point, and is then listed as a doubt.", "states": "All of these are r²SCAN+rVV10's, unless a key names another method. An atom's number is its place in the cell, and a bonded neighbour is any atom within about 1.3 times the sum of the covalent radii, which at a saddle can be a mere contact. Energies count from the surface before the step, with any arriving gas far away. An imaginary wavenumber is from DFT's curvature along a direction that the optimiser's model gave, so its size is a lower limit. A slab's gap and edges are those of the whole thin slab at its k-points, surface states and underside included, so they aren't the material's own. Where a molecule has no bound empty level, its LUMO is a state of its box. The dipole is the whole cell's, and is positive where its positive end is on top. Lists of vibrations hold the other atoms still, and so can give a smaller imaginary one. Positions are those of the molecule and the atoms that hold it, with the vacuum along +z."}, "known_errors": ["This method's transition states missed our check against measurements: r²SCAN+rVV10 put 18 of 19, mostly of small molecules on silicon and metals, lower against the gas than experiments do, and was off by 0.38 eV on average (76% of their mean size, or 3.7 decades in a rate at 250 °C), and rev-vdW-DF2 by 0.30 eV (59%). A second check judged r²SCAN+rVV10's mean errors by pass marks that we fixed beforehand. Its measurements are mostly of small molecules, and its desorptions mostly of weakly bound ones, near 200 K. The 55 free-energy barriers to desorption from metals were 22% off, mostly too high, which passes, but is no better than guessing one value for all (rev-vdW-DF2 was 30% off, mostly too low, and misses). Without Au and Ag r²SCAN+rVV10's error is 32%, which would miss. The 31 on bare oxides and graphite were 18% off, which passes (rev-vdW-DF2 was 29% off, and misses). The 20 prefactors of desorption were 1.5 decades off, mostly too high, which only just passes, but is no better than guessing one value for all. The 16 free-energy barriers to a first reaction on metals were 26% off, mostly too low, which misses (rev-vdW-DF2 was 26% off, mostly too low, and misses). The 14 free-energy barriers to a layer's decomposition on metals were 51% off, mostly too high, which misses, and is no better than guessing one value for all (rev-vdW-DF2 was 50% off, and misses). The worst was four times too high, in a perfect layer that left its fragments no free site, and 3 more layers gave no value. The 10 chances that a precursor reacts at a collision were 4.2 decades off, too high in 8, which misses, and is no better than guessing one value for all (rev-vdW-DF2 was 4.0 decades off, too high in 8, and misses). About half of those references are our estimates from the dose that saturates a face, whereas the calculation is for its best site. The 12 chances that H₂ or CH₄ reacts at a collision with a metal were 1.6 decades off, too high in 12, which passes (rev-vdW-DF2 was 1.0 decades off, too high in 10, and passes). The 43 full layers' densities were 27% off, which misses. On metals the outcome was right for 42 of 43 molecules that react on heating, and 18 of 27 that leave whole, which misses. Another 5 of its slowest cases hadn't ended. No rate was checked for a precursor of Mo, Ru or Hf, on a native oxide, or for any precursor on a layer.", "Outside the rates, energies are electronic ones, extrapolated to no smearing, with no zero-point, thermal or entropy terms and no spin–orbit coupling. They hold for this slab and coverage, and the slab's size wasn't varied for this case.", "The layer is one small, perfect patch, and its neighbours' rearranging adds noise to every energy. A molecule beside a gap, a step or an earlier loss may go much sooner. One that has made further bonds to the face or to its neighbours, which this layer leaves out, may go much later.", "These are calculated steps on ideal slabs, and no forecast of whether or where a film grows, even where the methods agree. A rule that we built on such steps called 22 of 50 published cases of selective deposition rightly (44%), where always saying “no selectivity” gets 25.", "The Ta₂O₅ slab isn't in its lowest form. The values here count from the slab as it was prepared, unless they say otherwise."], "doubts": ["This is one patch of 1.3 nm² of one glass, whose sites differ from each other and from other patches'.", "Some of these results are doubtful; see the notes after them."], "binding": {"value": {"quantity": "adsorption energy, which is negative where it binds. With its sign turned it's the barrier to desorption, if none lies in the way of adsorption", "eV": {"r²SCAN+rVV10": -0.06, "HSE06-D3(BJ)": -0.1, "optB88-vdW": -0.09, "rev-vdW-DF2": -0.07, "ωB97M-V": -0.08}, "agreement": "The slab's 5 methods with dispersion agree on the sign, and span 0.04 eV, about a value near zero."}, "held_by": "no bond or hydrogen bond, going by distances", "shortest_distances_Å": {"its H to the face's Ta": 3.21}, "states": {"the surface alone": {"bonded_neighbours_Å": {"O70": "Ta83 1.89, Ta60 1.97", "Ta74": "O51 1.84, O81 1.87, O75 1.96, O71 1.97, O63 2.12, O44 2.24"}, "bader_charges_e": {"O70": -1.2, "Ta74": 3.01}, "gap_eV": {"r²SCAN+rVV10": 3.7, "HSE06-D3(BJ)": 4.77}, "band_edges_from_the_vacuum_eV": {"r²SCAN+rVV10": {"highest_filled": -6.67, "lowest_empty": -2.97}, "HSE06-D3(BJ)": {"highest_filled": -7.42, "lowest_empty": -2.65}}, "dipole_e_Å": 0.3}, "the free molecule": {"bonded_neighbours_Å": {"H143": "H144 0.74", "H144": "H143 0.74"}, "bader_charges_e": {"H143": 0.0, "H144": 0.0}, "homo_lumo_gap_eV": {"r²SCAN+rVV10": 10.91, "HSE06-D3(BJ)": 11.49}}, "the bound molecule": {"bonded_neighbours_Å": {"O70": "Ta83 1.90, Ta60 1.96", "Ta74": "O51 1.83, O81 1.87, O75 1.96, O71 1.98, O63 2.12, O44 2.24", "H143": "H144 0.74", "H144": "H143 0.74"}, "bader_charges_e": {"O70": -1.2, "Ta74": 3.01, "H143": 0.04, "H144": -0.04, "sum over the atoms from the gas": 0.0}, "gap_eV": {"r²SCAN+rVV10": 3.7, "HSE06-D3(BJ)": 4.77}, "dipole_e_Å": 0.3}}, "vibrations": {"method": "r²SCAN+rVV10, harmonic, with imaginary wavenumbers written as negative", "moving_atoms": "H2", "zero_point_energy_less_the_reactants_eV": 0.08, "wavenumbers_per_cm": [4372, 370, 303, 273, 174, 150]}, "positions_Å": "O44 -3.44 6.82 13.00; O51 -0.91 8.10 12.71; Ta60 3.07 11.82 14.08; O63 -2.76 5.70 15.14; O70 2.93 10.09 15.01; O71 -2.49 8.49 14.97; Ta74 -1.50 7.02 14.08; O75 -1.18 5.44 12.97; O81 0.12 6.60 14.94; Ta83 4.06 8.58 15.14; H143 0.51 9.50 15.32; H144 0.10 9.17 15.86"}, "reactions": [{"sort": "the group's replacement by the co-reactant", "equation": "C₅H₁₃O₃Si* + H₂ → C₅H₁₄O₃Si + H*", "reacting_bonds": {"where_the_path's_search_began": "at a Ta atom bonded to six O, for the first molecule that was tried", "bonds_to_form": ["H144–O97", "H143–Ta76"], "bonds_to_break": ["H143–H144"], "bonds_free_to_break_or_stay": ["O97–Ta76"]}, "outcome": "One saddle was found on the path.", "values": [{"quantity": "barrier, from the bound molecule to the highest saddle", "eV": {"r²SCAN+rVV10": 1.85, "HSE06-D3(BJ)": 1.87, "optB88-vdW": 1.96, "rev-vdW-DF2": 1.84, "ωB97M-V": 2.02}, "agreement": "The slab's 5 methods with dispersion span 0.18 eV, or 10% of r²SCAN+rVV10's value."}, {"quantity": "energy of the highest saddle, from the reactants apart", "eV": {"r²SCAN+rVV10": 1.8, "HSE06-D3(BJ)": 1.77, "optB88-vdW": 1.86, "rev-vdW-DF2": 1.77, "ωB97M-V": 1.94}, "agreement": "The slab's 5 methods with dispersion agree on the sign, and span 0.17 eV, or 9% of r²SCAN+rVV10's value."}, {"quantity": "reaction energy with all the products on the surface, from the reactants apart", "eV": {"r²SCAN+rVV10": 1.71, "HSE06-D3(BJ)": 1.63, "optB88-vdW": 1.76, "rev-vdW-DF2": 1.7, "ωB97M-V": 1.68}, "agreement": "The slab's 5 methods with dispersion agree on the sign, and span 0.13 eV, or 8% of r²SCAN+rVV10's value."}, {"quantity": "reaction energy with the by-product in the gas, from the reactants apart", "eV": {"r²SCAN+rVV10": 3.02, "HSE06-D3(BJ)": 3.12, "optB88-vdW": 3.28, "rev-vdW-DF2": 2.85, "ωB97M-V": 3.02}, "agreement": "The slab's 5 methods with dispersion agree on the sign, and span 0.43 eV, or 14% of r²SCAN+rVV10's value."}, {"quantity": "desorption energy of the by-product, which includes the surface's relaxation afterwards, with no barrier searched for", "eV": {"r²SCAN+rVV10": 1.31, "HSE06-D3(BJ)": 1.49, "optB88-vdW": 1.52, "rev-vdW-DF2": 1.15, "ωB97M-V": 1.33}, "agreement": "The slab's 5 methods with dispersion agree on the sign, and span 0.37 eV, or 28% of r²SCAN+rVV10's value."}], "states": [{"state": "the path's start", "is": "a minimum", "energy_eV": 0.03, "lengths_Å": {"H144–O97": 4.02, "H143–Ta76": 6.38, "H143–H144": 0.75, "O97–Ta76": 1.97}}, {"state": "the saddle", "is": "a saddle", "energy_eV": 1.8, "lengths_Å": {"H144–O97": 1.11, "H143–Ta76": 1.94, "H143–H144": 1.11, "O97–Ta76": 2.27}, "angles_deg": {"H143–H144–O97": 144, "Ta76–O97–H144": 70, "H144–H143–Ta76": 86, "O97–Ta76–H143": 60}, "imaginary_wavenumber_per_cm": 583, "bonded_neighbours_Å": {"Ta76": "O58 1.90, O80 1.92, O81 2.03, O55 2.03, O65 2.15, O97 2.27, H143 1.94, H144 2.17", "O97": "H144 1.11, Si101 1.62, Ta76 2.27", "H143": "Ta76 1.94", "H144": "O97 1.11, Ta76 2.17"}, "bader_charges_e": {"Ta76": 2.98, "O97": -1.47, "H143": -0.41, "H144": 0.52}, "gap_eV": {"r²SCAN+rVV10": 3.23, "HSE06-D3(BJ)": 4.17}, "dipole_e_Å": 0.59}, {"state": "the path's end", "is": "a minimum", "energy_eV": 1.71, "lengths_Å": {"H144–O97": 0.97, "H143–Ta76": 1.79, "H143–H144": 1.79, "O97–Ta76": 2.34}, "bonded_neighbours_Å": {"Ta76": "H143 1.79, O58 1.88, O80 1.97, O55 2.02, O81 2.06, O65 2.15, O97 2.34", "O97": "H144 0.97, Si101 1.66, Ta76 2.34", "H143": "Ta76 1.79", "H144": "O97 0.97"}, "bader_charges_e": {"Ta76": 2.9, "O97": -1.45, "H143": -0.41, "H144": 0.64}, "gap_eV": {"r²SCAN+rVV10": 2.98, "HSE06-D3(BJ)": 3.9}, "dipole_e_Å": 0.72}, {"state": "the surface after the step", "is": "a minimum", "lengths_Å": {"H143–Ta76": 1.83}, "bonded_neighbours_Å": {"Ta76": "H143 1.83, O80 1.93, O58 1.94, O81 1.97, O55 2.02, O65 2.07", "H143": "Ta76 1.83"}, "bader_charges_e": {"Ta76": 2.95, "H143": -0.51}, "gap_eV": {"r²SCAN+rVV10": 2.78, "HSE06-D3(BJ)": 3.68}, "band_edges_from_the_vacuum_eV": {"r²SCAN+rVV10": {"highest_filled": -5.69, "lowest_empty": -2.91}, "HSE06-D3(BJ)": {"highest_filled": -6.26, "lowest_empty": -2.58}}, "dipole_e_Å": 0.35}, {"state": "the leaving gas", "is": "a molecule of SiC₅H₁₄O₃", "lengths_Å": {"H144–O97": 0.96}, "bonded_neighbours_Å": {"O97": "H144 0.96, Si101 1.64", "H144": "O97 0.96"}, "bader_charges_e": {"O97": -1.43, "H144": 0.6}, "homo_lumo_gap_eV": {"r²SCAN+rVV10": 6.55, "HSE06-D3(BJ)": 7.04}}], "vibrations_at_its_top": {"method": "r²SCAN+rVV10, harmonic, with imaginary wavenumbers written as negative", "moving_atoms": "C5H16O4Si", "zero_point_energy_less_the_reactants_eV": 0.11, "wavenumbers_per_cm": [3106, 3102, 3091, 3089, 3082, 3062, 3047, 3027, 3015, 3005, 3001, 2987, 2984, 2977, 1981, 1614, 1496, 1493, 1492, 1492, 1484, 1484, 1479, 1475, 1460, 1435, 1400, 1353, 1329, 1239, 1231, 1210, 1209, 1178, 1175, 1142, 1113, 1091, 1086, 1058, 1040, 1020, 928, 907, 905, 833, 826, 799, 764, 744, 693, 672, 644, 518, 486, 433, 378, 359, 318, 296, 274, 251, 224, 210, 149, 142, 134, 117, 111, 104, 101, 91, 87, 82, 71, 54, 30, -559]}, "positions_Å": {"the saddle": "Ta76 1.78 5.83 14.10; O97 1.83 5.07 16.25; Si101 1.16 4.37 17.55; C102 0.79 0.22 16.89; C103 1.48 1.56 17.13; C104 0.45 2.69 17.28; H105 1.51 -0.59 16.73; H106 0.17 -0.04 17.76; H107 0.15 0.27 16.02; H108 2.12 1.52 18.01; H109 2.14 1.80 16.29; H110 -0.16 2.73 16.37; H111 -0.25 2.45 18.10; C112 2.17 3.78 19.96; O113 2.35 4.36 18.67; H114 3.15 3.52 20.35; H115 1.55 2.88 19.92; H116 1.70 4.50 20.64; C117 0.03 6.76 18.13; O118 -0.10 5.33 18.04; H119 0.89 7.11 17.56; H120 -0.87 7.21 17.70; H121 0.12 7.05 19.17; H143 3.44 5.22 14.89; H144 2.84 5.00 15.80", "the surface after the step": "O55 2.91 4.60 12.96; O58 1.28 6.80 12.41; O65 0.79 3.88 13.87; Ta76 1.64 5.76 14.02; O80 2.93 7.14 14.42; O81 0.12 6.58 14.98; H143 2.33 5.16 15.59"}}, {"sort": "the group's removal with the co-reactant", "equation": "C₅H₁₃O₂Si* + H₂ → C₅H₁₄O₂Si + H*", "reacting_bonds": {"where_the_path's_search_began": "with its hydrogen going to an O atom bonded to one Si and one Ta, for the first molecule that was tried", "bonds_to_form": ["Si101–H143", "H144–O97"], "bonds_to_break": ["H143–H144", "Si101–O97"]}, "outcome": "One saddle was found on the path.", "values": [{"quantity": "barrier, from the bound molecule to the highest saddle", "eV": {"r²SCAN+rVV10": 2.36, "HSE06-D3(BJ)": 2.38, "optB88-vdW": 2.46, "rev-vdW-DF2": 2.32, "ωB97M-V": 2.56}, "agreement": "The slab's 5 methods with dispersion span 0.24 eV, or 10% of r²SCAN+rVV10's value."}, {"quantity": "energy of the highest saddle, from the reactants apart", "eV": {"r²SCAN+rVV10": 2.3, "HSE06-D3(BJ)": 2.27, "optB88-vdW": 2.37, "rev-vdW-DF2": 2.26, "ωB97M-V": 2.48}, "agreement": "The slab's 5 methods with dispersion agree on the sign, and span 0.22 eV, or 10% of r²SCAN+rVV10's value."}, {"quantity": "reaction energy with all the products on the surface, from the reactants apart", "eV": {"r²SCAN+rVV10": 1.33, "HSE06-D3(BJ)": 1.27, "optB88-vdW": 1.31, "rev-vdW-DF2": 1.26, "ωB97M-V": 1.33}, "agreement": "The slab's 5 methods with dispersion agree on the sign, and span 0.07 eV, or 5% of r²SCAN+rVV10's value."}, {"quantity": "reaction energy with the by-product in the gas, from the reactants apart", "eV": {"r²SCAN+rVV10": 2.51, "HSE06-D3(BJ)": 2.64, "optB88-vdW": 2.73, "rev-vdW-DF2": 2.32, "ωB97M-V": 2.59}, "agreement": "The slab's 5 methods with dispersion agree on the sign, and span 0.41 eV, or 16% of r²SCAN+rVV10's value."}, {"quantity": "desorption energy of the by-product, which includes the surface's relaxation afterwards, with no barrier searched for", "eV": {"r²SCAN+rVV10": 1.18, "HSE06-D3(BJ)": 1.37, "optB88-vdW": 1.42, "rev-vdW-DF2": 1.06, "ωB97M-V": 1.26}, "agreement": "The slab's 5 methods with dispersion agree on the sign, and span 0.36 eV, or 31% of r²SCAN+rVV10's value."}], "states": [{"state": "the saddle", "is": "a saddle", "energy_eV": 2.3, "lengths_Å": {"Si101–H143": 1.73, "H144–O97": 1.15, "H143–H144": 1.11, "Si101–O97": 1.77}, "angles_deg": {"H144–H143–Si101": 76, "O97–Si101–H143": 74, "H143–H144–O97": 137, "Si101–O97–H144": 73}, "imaginary_wavenumber_per_cm": 1078, "bonded_neighbours_Å": {"O97": "H144 1.15, Si101 1.77, Ta76 2.06", "Si101": "O113 1.66, O118 1.71, O97 1.77, H143 1.73, H144 1.81, C104 1.88", "H143": "Si101 1.73", "H144": "O97 1.15, Si101 1.81"}, "bader_charges_e": {"O97": -1.4, "Si101": 3.18, "H143": -0.57, "H144": 0.49}, "gap_eV": {"r²SCAN+rVV10": 2.72, "HSE06-D3(BJ)": 3.68}, "dipole_e_Å": 0.2}, {"state": "the path's end", "is": "a minimum", "energy_eV": 1.33, "lengths_Å": {"Si101–H143": 1.48, "H144–O97": 0.96, "H143–H144": 2.62, "Si101–O97": 2.88}, "bonded_neighbours_Å": {"O97": "H144 0.96, Ta76 1.96", "Si101": "H143 1.48, O113 1.64, O118 1.69, C104 1.85", "H143": "Si101 1.48", "H144": "O97 0.96"}, "bader_charges_e": {"O97": -1.2, "Si101": 3.08, "H143": -0.7, "H144": 0.59}, "gap_eV": {"r²SCAN+rVV10": 3.73, "HSE06-D3(BJ)": 4.76}, "dipole_e_Å": 0.44}, {"state": "the surface after the step", "is": "a minimum", "lengths_Å": {"H144–O97": 0.96}, "bonded_neighbours_Å": {"O97": "H144 0.96, Ta76 1.92", "H144": "O97 0.96"}, "bader_charges_e": {"O97": -1.17, "H144": 0.6}, "gap_eV": {"r²SCAN+rVV10": 3.76, "HSE06-D3(BJ)": 4.86}, "band_edges_from_the_vacuum_eV": {"r²SCAN+rVV10": {"highest_filled": -6.41, "lowest_empty": -2.65}, "HSE06-D3(BJ)": {"highest_filled": -7.18, "lowest_empty": -2.32}}, "dipole_e_Å": 0.52}]}], "rates": {"about": "Rates are by transition-state theory, from each named method's energies on r²SCAN+rVV10's structures, with a value for each temperature. The spread is the range of the methods' logarithms. rev-vdW-DF2 and optB88-vdW are close kin, so their agreement shows little. Gases are ideal, with their translation, rigid rotation, symmetry number and spin. Calculated vibrations are r²SCAN+rVV10's harmonic ones, of the whole molecule and of the surface's light atoms that it engages. A small imaginary one counts as real, and any under 50 cm⁻¹ is raised to that. Estimated vibrations come from a rule of ours, which turns a gas's rigid motions into soft vibrations and is fitted to calculated ones, so their prefactors are only typical ones. On 919 calculated states, most of them outside that fit, it misses the free energy's thermal part by 12% on average (about 13-fold in a rate at 280 °C), and by far more with bulky ligands, so it's shifted to match a like calculated state where there is one. Every site is taken to cover 0.2 nm², to match the calculated one, to ignore its neighbours and to trap each molecule that strikes it while it's empty. Desorption follows from that by detailed balance. “At once” marks a constant over kT/h, about 10¹³ s⁻¹, where this theory fails and no spread is given. A reaction's rate is how fast an unreacted site is converted for good, if that were its only reaction. A layer's group that leaves as a molecule counts as lost only once it's in the gas. The rate includes the wait for a molecule, so it can't exceed the collisions, and methods that all reach that limit may still differ on the barrier. Tunnelling, other conformers and a weakly bound molecule's free gliding are left out, so the spread isn't the whole error. These are single steps on an ideal face, and not rates of growth.", "celsius": [150, 250, 350, 450], "gas_pressure_Pa": 10, "log10_collisions_with_a_site_per_second": [5.3, 5.2, 5.2, 5.1], "the_whole_molecule": {"vibrations": "calculated", "entropy_of_adsorption_J_per_mol_K_at_250_C_and_1_bar": -87, "desorption": {"log10_rate_constant_per_second": {"r²SCAN+rVV10": ["at once", "at once", "at once", "at once"], "rev-vdW-DF2": ["at once", "at once", "at once", "at once"], "optB88-vdW": ["at once", "at once", "at once", "at once"], "HSE06-D3(BJ)": ["at once", "at once", "at once", "at once"], "ωB97M-V": ["at once", "at once", "at once", "at once"]}}, "log10_share_of_sites_taken_if_it_did_not_react": {"r²SCAN+rVV10": [-8.7, -8.7, -8.7, -8.6], "rev-vdW-DF2": [-8.6, -8.6, -8.6, -8.6], "optB88-vdW": [-8.3, -8.4, -8.4, -8.4], "HSE06-D3(BJ)": [-8.2, -8.2, -8.3, -8.3], "ωB97M-V": [-8.4, -8.5, -8.5, -8.5], "spread": [0.5, 0.5, 0.4, 0.3]}}, "reactions": [{"equation": "C₅H₁₃O₃Si* + H₂ → C₅H₁₄O₃Si + H*", "vibrations": "calculated and estimated", "over_its_transition_state_from_the_bound_molecule": {"log10_prefactor_per_second_at_250_C": 11.8, "arrhenius_activation_energy_eV_at_250_C": {"r²SCAN+rVV10": 1.83, "rev-vdW-DF2": 1.82, "optB88-vdW": 1.93, "HSE06-D3(BJ)": 1.85, "ωB97M-V": 2.0}, "log10_rate_constant_per_second": {"r²SCAN+rVV10": [-10.0, -5.8, -3.0, -0.9], "rev-vdW-DF2": [-9.8, -5.7, -2.9, -0.8], "optB88-vdW": [-11.2, -6.8, -3.8, -1.7], "HSE06-D3(BJ)": [-10.2, -6.0, -3.1, -1.1], "ωB97M-V": [-12.0, -7.4, -4.4, -2.1], "spread": [2.2, 1.7, 1.5, 1.3]}}, "log10_reverse_rate_constant_per_second": {"r²SCAN+rVV10": ["at once", "at once", "at once", "at once"], "rev-vdW-DF2": ["at once", "at once", "at once", "at once"], "optB88-vdW": ["at once", "at once", "at once", "at once"], "HSE06-D3(BJ)": ["at once", "at once", "at once", "at once"], "ωB97M-V": [11.5, 12.0, 12.4, 12.6]}, "desorption_of_its_by_product": {"log10_prefactor_per_second_at_250_C": 20.6, "arrhenius_activation_energy_eV_at_250_C": {"r²SCAN+rVV10": 1.15, "rev-vdW-DF2": 0.99, "optB88-vdW": 1.36, "HSE06-D3(BJ)": 1.32, "ωB97M-V": 1.17}, "log10_rate_constant_per_second": {"r²SCAN+rVV10": [6.9, 9.6, 11.3, 12.6], "rev-vdW-DF2": [8.8, 11.1, 12.6, "at once"], "optB88-vdW": [4.4, 7.5, 9.6, 11.1], "HSE06-D3(BJ)": [4.8, 7.8, 9.9, 11.4], "ωB97M-V": [6.7, 9.3, 11.1, 12.4], "spread": [4.4, 3.6, 3.0, null]}}, "log10_chance_that_a_colliding_molecule_reacts_before_it_leaves": {"r²SCAN+rVV10": [-30.6, -23.8, -19.2, -16.0], "rev-vdW-DF2": [-28.6, -22.2, -18.0, -15.4], "optB88-vdW": [-33.7, -26.4, -21.4, -17.8], "HSE06-D3(BJ)": [-31.8, -24.8, -20.0, -16.6], "ωB97M-V": [-30.6, -23.8, -19.3, -16.2], "spread": [5.1, 4.2, 3.4, 2.4]}, "log10_rate_per_site_per_second_if_it_were_the_only_reaction": {"r²SCAN+rVV10": [-25.3, -18.6, -14.1, -10.9], "rev-vdW-DF2": [-23.3, -17.0, -12.8, -10.3], "optB88-vdW": [-28.5, -21.2, -16.2, -12.7], "HSE06-D3(BJ)": [-26.5, -19.6, -14.9, -11.5], "ωB97M-V": [-25.3, -18.6, -14.1, -11.0], "spread": [5.2, 4.2, 3.4, 2.4]}}, {"equation": "C₅H₁₃O₂Si* + H₂ → C₅H₁₄O₂Si + H*", "vibrations": "calculated", "over_its_transition_state_from_the_bound_molecule": {"log10_prefactor_per_second_at_250_C": 11.2, "arrhenius_activation_energy_eV_at_250_C": {"r²SCAN+rVV10": 2.31, "rev-vdW-DF2": 2.27, "optB88-vdW": 2.41, "HSE06-D3(BJ)": 2.32, "ωB97M-V": 2.51}, "log10_rate_constant_per_second": {"r²SCAN+rVV10": [-16.3, -11.0, -7.4, -4.9], "rev-vdW-DF2": [-15.8, -10.6, -7.1, -4.6], "optB88-vdW": [-17.5, -12.0, -8.3, -5.6], "HSE06-D3(BJ)": [-16.4, -11.1, -7.5, -5.0], "ωB97M-V": [-18.7, -12.9, -9.1, -6.3], "spread": [2.9, 2.3, 2.0, 1.7]}}, "log10_reverse_rate_constant_per_second": {"r²SCAN+rVV10": [1.5, 3.5, 4.8, 5.7], "rev-vdW-DF2": [1.3, 3.3, 4.6, 5.6], "optB88-vdW": [0.5, 2.7, 4.1, 5.1], "HSE06-D3(BJ)": [1.2, 3.2, 4.6, 5.5], "ωB97M-V": [-0.5, 1.8, 3.4, 4.5], "spread": [2.0, 1.7, 1.4, 1.2]}, "desorption_of_its_by_product": {"log10_prefactor_per_second_at_250_C": 19.1, "arrhenius_activation_energy_eV_at_250_C": {"r²SCAN+rVV10": 1.07, "rev-vdW-DF2": 0.95, "optB88-vdW": 1.31, "HSE06-D3(BJ)": 1.26, "ωB97M-V": 1.15}, "log10_rate_constant_per_second": {"r²SCAN+rVV10": [6.4, 8.9, 10.5, 11.7], "rev-vdW-DF2": [7.9, 10.0, 11.5, 12.5], "optB88-vdW": [3.6, 6.6, 8.6, 10.0], "HSE06-D3(BJ)": [4.1, 7.0, 9.0, 10.3], "ωB97M-V": [5.5, 8.1, 9.9, 11.1], "spread": [4.3, 3.4, 2.9, 2.5]}}, "log10_chance_that_a_colliding_molecule_reacts_before_it_leaves": {"r²SCAN+rVV10": [-30.3, -24.9, -21.3, -18.6], "rev-vdW-DF2": [-29.7, -24.4, -20.9, -18.3], "optB88-vdW": [-31.1, -25.6, -21.8, -19.1], "HSE06-D3(BJ)": [-29.8, -24.6, -21.0, -18.4], "ωB97M-V": [-32.4, -26.6, -22.7, -19.9], "spread": [2.7, 2.2, 1.8, 1.6]}, "log10_rate_per_site_per_second_if_it_were_the_only_reaction": {"r²SCAN+rVV10": [-25.0, -19.7, -16.1, -13.5], "rev-vdW-DF2": [-24.4, -19.2, -15.7, -13.2], "optB88-vdW": [-25.8, -20.4, -16.7, -14.0], "HSE06-D3(BJ)": [-24.6, -19.4, -15.8, -13.3], "ωB97M-V": [-27.1, -21.4, -17.5, -14.7], "spread": [2.7, 2.2, 1.8, 1.5]}}]}, "notes_on_the_results": {"doubts": ["The layer is crowded, in that its weakest molecule gains 0.3 eV less than a lone one in r²SCAN+rVV10. Any one molecule's loss can relieve that, so a fast loss may only thin the layer."]}, "run_times": ["r²SCAN+rVV10 relaxation, with the learned potential PET-MAD choosing the steps, 9 runs (121 to 144 atoms): 85 to 215 s each on 16 vCPUs (AMD EPYC, Intel Xeon).", "r²SCAN+rVV10 single point, with a search for lower electronic states, 15 runs (121 to 144 atoms): 118 to 418 s each on 16 vCPUs (AMD EPYC, Intel Xeon).", "r²SCAN+rVV10 relaxation of a molecule in the DFT code, with the learned potential PET-MAD choosing the steps, 3 runs (2 to 23 atoms): 13 to 163 s each on 8 vCPUs (AMD EPYC, Intel Xeon).", "r²SCAN+rVV10 single point of a molecule in the DFT code, with a search for lower electronic states, 3 runs (2 to 23 atoms): 18 to 113 s each on 8 vCPUs (AMD EPYC, Intel Xeon).", "search for the step's paths with the learned potential PET-MAD and D3(BJ), 2 runs (144 atoms): 3,450 to 3,784 s each on 32 vCPUs (AMD EPYC).", "r²SCAN+rVV10 search for saddles and their ends in the DFT code, with the learned potential PET-MAD choosing the steps, 2 runs (144 atoms): 767 to 1,289 s each on 16 vCPUs (AMD EPYC).", "anneals by molecular dynamics, and relaxations with a learned potential, and not DFT, 2 runs (121 to 122 atoms): 27 to 54 s each on one shared H100.", "rev-vdW-DF2 single point of a molecule in the DFT code, with a search for lower electronic states, 3 runs (2 to 23 atoms): 10 to 131 s each on 8 vCPUs (AMD EPYC, Intel Xeon).", "optB88-vdW single point of a molecule in the DFT code, with a search for lower electronic states, 3 runs (2 to 23 atoms): 10 to 76 s each on 8 vCPUs (AMD EPYC, Intel Xeon).", "HSE06-D3(BJ) single point of a molecule in the DFT code, with a search for lower electronic states (2 atoms): 9 s on 8 vCPUs (AMD EPYC).", "ωB97M-V single point of a molecule in the DFT code, with a search for lower electronic states (2 atoms): 25 s on 8 vCPUs (AMD EPYC).", "HSE06-D3(BJ) single point of a molecule in the DFT code, with a search for lower electronic states, 2 runs (22 to 23 atoms): 31 to 44 s each on 16 vCPUs (AMD EPYC, Intel Xeon).", "ωB97M-V single point of a molecule in the DFT code, with a search for lower electronic states, 2 runs (22 to 23 atoms): 73 to 106 s each on 16 vCPUs (AMD EPYC, Intel Xeon).", "rev-vdW-DF2 single point, with a search for lower electronic states (142 atoms): 140 s on 16 vCPUs (Intel Xeon).", "optB88-vdW single point, with a search for lower electronic states (142 atoms): 79 s on 16 vCPUs (Intel Xeon).", "HSE06-D3(BJ) single point, with a search for lower electronic states (142 atoms): 25 s on one H100.", "ωB97M-V single point, with a search for lower electronic states (142 atoms): 60 s on one H100.", "rev-vdW-DF2 single points on 4 structures in the DFT code, with a search for lower electronic states, 2 runs (144 atoms): 306 to 458 s each on 16 vCPUs (AMD EPYC, Intel Xeon).", "optB88-vdW single points on 4 structures in the DFT code, with a search for lower electronic states, 2 runs (144 atoms): 250 to 271 s each on 16 vCPUs (AMD EPYC).", "HSE06-D3(BJ) single points on 4 structures in the DFT code, with a search for lower electronic states, 2 runs (144 atoms): 1,857 to 2,336 s each on 16 vCPUs (AMD EPYC).", "ωB97M-V single points on 4 structures in the DFT code, with a search for lower electronic states, 2 runs (144 atoms): 9,564 to 10,920 s each on 16 vCPUs (Intel Xeon).", "r²SCAN+rVV10 force constants by finite differences in the DFT code, 14 runs (122 to 144 atoms): 177 to 1,812 s each on 16 vCPUs (AMD EPYC, Intel Xeon).", "r²SCAN+rVV10 force constants by finite differences in the DFT code, 2 runs (2 to 22 atoms): 25 to 3,426 s each on 8 vCPUs (AMD EPYC, Intel Xeon)."]}